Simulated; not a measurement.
{"formula": "FeCl2", "space_group": "C2/m", "property": "relaxed structure and ground state", "method": {"name": "B3LYP", "program": "dft", "in_general": "The crystal is relaxed with density functional theory in a plane-wave PAW code, using B3LYP, a hybrid functional that was fitted to molecules, with a fifth of exact exchange, with spin. DFT starts from a learned potential's guess (PET-MAD or PET-OMat) where that lies near the starting structure, and from the starting structure too where the guess goes far. A few collinear magnetic orders are tried wherever a moment survives, and the relaxation keeps the starting symmetry unless such an order lowers it. All this is at 0 K, for perfectly ordered crystals, without zero-point energy, spin–orbit coupling, a Hubbard U or long-range dispersion forces. Here r²SCAN relaxes each crystal first and searches its magnetic orders. B3LYP then relaxes it again on a coarser k-mesh, and its energy is corrected to the usual mesh by the change that r²SCAN shows between the two. In HSE06, where we tested it, that leaves an error of about 2 meV per atom in an insulator, and up to 20 in a metal. Where both functionals give a crystal no moments and a gap of over 0.15 eV, and r²SCAN shows that the coarser mesh displaces its structure, that is corrected in the same way."}, "caution": "Some of these results are doubtful; see the notes after them.", "values": {"volume_Å3_per_atom": 33.37, "density_g_per_cm3": 2.1, "formation_energy_eV_per_atom": -1.283, "band_gap_eV": 3.4, "least_direct_gap_eV": 3.42, "magnetic_order": "ferromagnetic", "net_spin_moment_μB_per_formula_unit": 4.0, "largest_atomic_spin_moment_μB": 3.58}, "structure": {"cell": {"a": 6.242, "b": 3.783, "c": 8.652, "beta": 101.5}, "sites": [["Fe", "2a", 0, 0, 0], ["Cl", "4i", 0.2808, 0, 0.8393]], "relaxed_in": "B3LYP", "starting_structure": "a calculated one from the Materials Project", "before_relaxation": {"space_group": "R-3m", "cell": {"a": 3.526, "c": 18.275}, "sites": [["Fe", "3a", 0, 0, 0], ["Cl", "6c", 0, 0, 0.2579]]}}, "notes_on_the_results": {"notes": ["Relaxed FeCl₂: space group C2/m, 3 atoms in the primitive cell, 33.37 Å³ per atom, 2.10 g/cm³", "The crystal began in space group R-3m with 3 atoms in the primitive cell, and lost some of that symmetry.", "Neighbours: Fe has 6 Cl (2 at 2.44 and 4 at 2.57 Å) [FeCl₆ octahedron, angles 85 to 95°]. Cl has 3 Fe (1 at 2.44 and 2 at 2.57 Å). The shortest Fe–Fe distance is 3.65 Å.", "The strongest bonds, judged by their lengths, form layers, and the shortest contact between those is Cl–Cl at 6.11 Å.", "Formation energy: −1.283 eV per atom, from ferromagnetic bcc Fe (space group Im-3m) and Cl₂ molecules.", "Magnetism: undecided, since the states that were compared may fill their orbitals differently. The results here are for the one that ends lowest, which is ferromagnetic, with a net moment of 4.00 μB per formula unit (μ₀M = 0.466 T). That doubt is from r²SCAN's search. The moments within atomic spheres, whose radii are about 0.4 of each atom's shortest bond and so grow with it, are Fe 3.58, Cl 0.11 μB. r²SCAN searched the magnetic orders from 13 collinear starts, and its best with opposed spins was then relaxed in B3LYP too. In B3LYP that lies 5.9 meV per Fe above parallel spins, give or take 12 on these k-meshes, which is too little to rank them. So that difference isn't given as the energy between orders.", "The d or f electrons can settle in several states. Started from orbitals that a U had ordered, they end 183 meV per atom lower than from the usual start, before B3LYP moves any atom, and that state is given. The U itself isn't in the result.", "B3LYP began from r²SCAN's result, and ran on a coarser k-mesh. r²SCAN makes this crystal a metal, unlike B3LYP, so it can't correct the energy for that mesh, which may leave it off by a few meV per atom.", "r²SCAN had relaxed the crystal to 22.38 Å³ per atom.", "Band gap (B3LYP): 3.40 eV, indirect, from a point near k = (0.17, 0.3, 0.17) to the zone-boundary point k = (0.5, 0.5, −0.5). Both edges belong to the minority spin. The least direct gap within one spin is 3.42 eV, at the zone-boundary point k = (0.5, 0.5, −0.5). Here k is in the reciprocal axes of the conventional cell. On this structure r²SCAN has no gap."], "on_the_method": {"caveats": ["Its layers, chains or molecules are all but unbound in this functional, so its volume probably depends on where the relaxation stopped."]}}, "run_times": {"this_calculation": ["r²SCAN single point, 18 runs: from 1 s (3 atoms, 256 k-points, light settings) to 89 s (6 atoms, 128 k-points, spin-polarised, light settings) on 4 vCPUs, summing to 7.5 min.", "r²SCAN single point, 3 runs (spin-polarised): from 9 s (12 atoms, 64 k-points, light settings) to 26 s (12 atoms, 90 k-points) on 16 vCPUs, summing to 60 s.", "r²SCAN relaxation, 2 runs (3 atoms, 578 k-points, spin-polarised): 44 s (2 steps) and 71 s (12 steps) on 4 vCPUs.", "r²SCAN relaxation, 4 runs (spin-polarised): from 19 s (3 atoms, 4,000 k-points, 3 steps) to 94 s (12 atoms, 72 k-points, 15 steps) on 16 vCPUs, summing to 3.2 min.", "B3LYP single point, 5 runs (spin-polarised): from 97 s (3 atoms, 256 k-points) to 16 min (12 atoms, 64 k-points) on 16 vCPUs, summing to 29 min.", "PBEsol+U single point, 4 runs (spin-polarised): from 1 s (3 atoms, 32 k-points) to 4 s (12 atoms, 8 k-points) on 4 vCPUs (AMD EPYC), summing to 10 s.", "PBEsol+U search for the lowest filling of the orbitals, 2 runs (spin-polarised, light settings): 12 s (12 atoms, 8 k-points) and 12 s (3 atoms, 32 k-points) on 4 vCPUs.", "B3LYP relaxation, unfinished (12 atoms, 64 k-points, spin-polarised): 5.0 h on 16 vCPUs (Intel Xeon).", "B3LYP relaxation, 4 runs (spin-polarised): from 3.5 min (3 atoms, 100 k-points, 2 steps) to 3.7 h (12 atoms, 64 k-points, 30 steps) on 16 vCPUs, summing to 6.2 h.", "r²SCAN single point with band energies, 2 runs (3 atoms, 2,268 k-points, spin-polarised): 36 s (bands at 624 k-points) and 63 s (bands at 22 k-points) on 16 vCPUs.", "B3LYP single point with band energies (3 atoms, 180 k-points, bands at 6 k-points, spin-polarised): 3.6 min on 16 vCPUs (AMD EPYC).", "Together these used 190 vCPU-hours."]}}